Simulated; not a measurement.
{"formula": "YMoN3", "space_group": "Cmcm", "property": "spin–orbit splittings at the band edges", "method": {"name": "r²SCAN with spin–orbit coupling", "program": "dft", "known_error": "In our tests on 11 semiconductors with no atom heavier than tellurium, r²SCAN's split-off energies were typically 5% under the measured ones (in Carrier and Wei, arXiv:cond-mat/0403409), while its gaps are usually too narrow, and its spin splittings have had only one test against measurement (Sakano et al., arXiv:1205.3005)."}, "notes": ["The bands, and so the gap, were made self-consistent with spin–orbit coupling, with no atom moved.", "The crystal has an inversion, which with time reversal keeps every level twofold, so no band's spins are split.", "Coordinates of k are in the reciprocal axes of the conventional cell."], "structure": {"cell": {"a": 3.435, "b": 13.099, "c": 6.018}, "sites": [["Y", "4c", 0, 0.1839, 0.25], ["Mo", "4c", 0, 0.4283, 0.25], ["N", "4c", 0, 0.9964, 0.25], ["N", "8f", 0, 0.3401, 0.0191]], "relaxed_in": "r²SCAN", "starting_structure": "a calculated one from the Alexandria database"}, "values": {"r²SCAN_gap_without_the_coupling_eV": 0.94, "r²SCAN_gap_with_the_coupling_eV": 0.93, "valence_top_at": "Γ", "conduction_bottom_at": "zone-boundary point k = (0.5, 0.5, 0)", "valence_spin_splitting_meV": 0, "valence_spin_splitting_coefficient_α_eV_Å": 0, "conduction_spin_splitting_meV": 0, "conduction_spin_splitting_coefficient_α_eV_Å": 0}, "ground_state": {"method": "r²SCAN", "program": "dft", "energy_above_hull_meV_per_atom": 16, "magnetic_order": "none"}, "notes_on_the_results": {"notes": ["Without the coupling, neither edge is a threefold level that lies clear of the other bands, so no split-off energy is given.", "The remaining notes are on the crystal's structure and ground state.", "The crystal lies 16 meV per atom above another structure of this formula, one from the Materials Project in space group C2/c.", "At its size, the gap in r²SCAN is typically 20 to 40% too narrow, by our tests, and can be under half the real one."]}, "run_times": {"this_property": ["r²SCAN+SOC single point with band energies (10 atoms, 144 k-points, with a search for the band edges over many further k-points): 13 s on 16 vCPUs (AMD EPYC)."]}}